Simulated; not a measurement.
{"formula": "KScGeTe3", "space_group": "P2_1/m", "property": "effective masses", "method": {"name": "r²SCAN+rVV10 without spin–orbit coupling or phonons, as the bare bands' conductivity masses, averaged over each edge's carriers at 300 K", "program": "The DFT code and BoltzTraP2 26.3.1", "known_error": "In our tests against HSE06 with spin–orbit coupling, r²SCAN's mean masses were 8% off for the electrons of 12 semiconductors and 13% off for the holes of nine, which were mostly too light."}, "notes": ["A carrier's mass is the harmonic mean over directions.", "The distance to the next band is the least at one k-point, among the states within 0.1 eV of the edge.", "Spin–orbit coupling on its heavy atoms can change the masses markedly.", "Coordinates of k are in the reciprocal axes of the conventional cell.", "The remaining notes are on the crystal's structure and ground state.", "Without spin–orbit coupling, a narrow gap in r²SCAN+rVV10 of a compound of Sb, Te, Hg or Tl can be too wide as well as too narrow.", "With spin–orbit coupling a gap in r²SCAN+rVV10 is usually too narrow, so it needn't be nearer the real one than the gap without."], "values": {"electron_mass_mₑ": 0.36, "electron_masses_by_direction_mₑ": {"along b": 0.14, "along a": 1.4, "normal to the ab plane": 6.2}, "electron_density_of_states_mass_mₑ": 1.2, "effective_density_of_conduction_states_at_300_K_per_cm3": 3.3e+19, "conduction_bottom_at": "near k = (0.07, 0, 0.27)", "distance_to_the_next_conduction_band_eV": 0.18, "hole_mass_mₑ": 1.1, "hole_masses_by_direction_mₑ": {"along [101]": 0.75, "along b": 0.76, "at 14° from [10−1]": 9.0}, "hole_density_of_states_mass_mₑ": 2.2, "effective_density_of_valence_states_at_300_K_per_cm3": 8.2e+19, "valence_top_at": "near k = (0.5, 0.08, −0.48)", "distance_to_the_next_valence_band_eV": 0.05}, "structure": {"cell": {"a": 8.949, "b": 4.147, "c": 11.17, "beta": 110.05}, "sites": [["K", "2e", 0.2247, 0.25, 0.2769], ["Sc", "2e", 0.6311, 0.25, 0.1577], ["Ge", "2e", 0.1183, 0.25, 0.5502], ["Te", "2e", 0.119, 0.25, 0.7882], ["Te", "2e", 0.6103, 0.25, 0.8934], ["Te", "2e", 0.6627, 0.25, 0.4316]], "relaxed_in": "r²SCAN+rVV10", "starting_structure": "a calculated one from the Alexandria database"}, "ground_state": {"method": "r²SCAN+rVV10", "program": "dft", "energy_above_hull_meV_per_atom": 12, "magnetic_order": "none"}, "run_times": {"this_property": ["r²SCAN+rVV10 single point with band energies, 6 runs (12 atoms, 60 k-points): from 12 s (bands at 44 k-points) to 30 s (bands at 320 k-points) on 16 vCPUs (Intel Xeon), summing to 2.2 min.", "r²SCAN+rVV10 single point with band energies (12 atoms, 60 k-points, bands at 2 k-points): 13 s on 4 vCPUs (Intel Xeon).", "BoltzTraP2, band interpolation and Boltzmann transport (12 atoms, 6 bands, 675 irreducible k-points): 22 s on 4 vCPUs (AMD EPYC).", "Together these used 38 vCPU-minutes."]}}